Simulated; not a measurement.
{"property": "adsorption energy", "adsorbate": "GaMe3", "adsorbate_name": "trimethylgallium", "adsorbate_formula": "C3H9Ga", "surface": "bare bixbyite In₂O₃(111)", "series": ["Adsorption of compounds of Ga on bare bixbyite In₂O₃(111), changing the ligands", "Adsorption of the compounds MMe3 on bare bixbyite In₂O₃(111), changing the central atom M", "Adsorption of GaMe3 on bare oxides, changing the oxide", "Adsorption of GaMe3 on bixbyite In₂O₃(111), changing how the surface is ended"], "definition": "The energy of the slab with one adsorbate, less those of the relaxed clean slab and the free adsorbate, so that a negative one means binding. It has no zero-point, thermal or spin–orbit term.", "method": "Plane-wave PAW DFT, with a dipole correction and Gaussian smearing of 0.01 eV, extrapolated to none. r²SCAN+rVV10 relaxed the slabs at a cutoff of 570 eV with the Γ point. rev-vdW-DF2, RPBE-D3, HSE06-D3 and ωB97M-V are self-consistent single points on those structures, at 510 eV (570 for ωB97M-V). D3 is the dftd3 library's, with zero damping for RPBE and Becke–Johnson damping for HSE06. The free adsorbate is in a box, at Γ, relaxed from a conformer that the learned potential OrbMol chose. The DFT code's cutoffs are the middle of a smooth edge, and its single points have its search for lower electronic states. The slab's runs have no spin, and that with the adsorbate was tested for a magnetic state.", "slab": "The slab was cut from the bulk crystal, with 3 trilayers, of which the lowest is held. Its back is bare and relaxed. Its cell has 72 O and 48 In, and one adsorbate on one side, which is 0.56 per nm².", "search": "The learned potential PET-MAD with D3 and another learned potential proposed poses from 240 starts and 48 further moves. DFT took a few steps in 13 trials, and went on to relax 5. The search was for the whole molecule, and didn't look for its reactions, whose products may lie much lower. Starts were put in contact, so a barrier may lie between the gas and a structure here.", "known_errors": "Against 25 measured energies of small molecules on bare MgO, TiO₂ and ZnO, r²SCAN+rVV10 passed our check. It missed them by 0.12 eV on average (20% of their mean), always binding too strongly, and changes between like cases by 0.08 eV (23%). The other methods' errors in the energies were 9% in rev-vdW-DF2, 17% in RPBE-D3, 24% in HSE06-D3 and 19% in ωB97M-V. None of those adsorbates had Ga, so this case counts as unchecked. In 76 adsorptions of molecules on silicon and, less often, its oxide and nitride, mostly weak ones, the mean differences from our values corrected to CCSD(T) were 8% (0.05 eV) for r²SCAN+rVV10, 10% for rev-vdW-DF2, 12% for ωB97M-V, 15% for RPBE-D3 and 17% for HSE06-D3. In 70 random cases, two searches that were at least as thorough as this one differed by over 0.05 eV in five (by up to 1.2 eV, or about 50%), and in a sixth only one of them found a minimum with the molecule whole. So a lower structure is missed in a few per cent or more. In 25 cases, 1.3 to 2 times the area moved the energy by 0.02 eV on average (1%), and 0.19 at most. In 27 cases on nine crystalline faces, a slab half as thick again moved it by 0.01 eV on average (1%) and 0.08 at most, but on rutile TiO₂(110) the thickness moved it by up to 0.3 eV (12%).", "doubts": ["Some of these results are doubtful; see the notes after them."], "adsorption_energy_eV": {"r²SCAN+rVV10": -1.63, "rev-vdW-DF2": -1.19, "RPBE-D3": -0.98, "HSE06-D3": -1.65, "ωB97M-V": -1.62}, "agreement": "The 5 functionals agree on the sign. They span 0.67 eV, or 41% of r²SCAN+rVV10's value.", "lower_product_from_another_start": {"about": "So in r²SCAN+rVV10 the whole adsorbate is at best metastable. The barrier to this wasn't calculated and may be high, and other products may lie lower.", "mesh": "This state may have a partly filled band, so it and the clean slab also had single points with a Γ-centred 3×3 mesh. Those raise its energy in r²SCAN+rVV10 by 0.89 eV (30% of the first value), and give the values here. A rise from filling a band belongs to this coverage, and would be smaller for a more dilute adsorbate.", "binding": "It is split into C2H6Ga (bonded to the surface's O) and CH3 (bonded to the surface's O). Within the adsorbate 1 Ga–C bond opened.", "energy_from_the_same_zero_eV": {"r²SCAN+rVV10": -2.08, "rev-vdW-DF2": -2.43, "RPBE-D3": -2.02, "HSE06-D3": null, "ωB97M-V": null}, "why_null": {"HSE06-D3": "It was run only on the first mesh, which is too coarse for this state.", "ωB97M-V": "This state may have a partly filled band, which a hybrid with full exchange at long range doesn't suit."}, "the_same_on_the_first_mesh_which_is_too_coarse_eV": {"r²SCAN+rVV10": -2.97, "rev-vdW-DF2": -3.33, "RPBE-D3": -2.91, "HSE06-D3": -2.88, "ωB97M-V": null}}, "log10_of_the_desorption_rate_per_s": {"about": "Only an estimate, which takes the binding energy for the barrier. Its prefactor of 1e16 per second is assumed, and could be off by two or three powers of ten. Each 0.1 eV of error in the energy is about another, and r²SCAN+rVV10 mostly binds too strongly, so the true rate is probably higher, and may lie outside the range. A reaction may come first.", "150 °C": {"r²SCAN+rVV10": -3, "range_over_the_functionals": [-4, 4]}, "300 °C": {"r²SCAN+rVV10": 2, "range_over_the_functionals": [1, 7]}}, "in_r²SCAN+rVV10": {"geometry": {"about": "A bond here is a distance within 0.4 Å of the sum of two covalent radii, or 0.3 Å with H.", "binding": "Its Ga is bonded to 1 O of the surface.", "bonds_to_the_surface": {"adsorbate Ga (which had bonds to 3 C) to surface O (which had bonds to 3 In)": {"ang": [2.02], "bond_index_ICOBI": [0.42]}}, "height_of_its_lowest_C_over_the_outermost_O_ang": 1.37, "its_most_changed_bonds_free_and_adsorbed_ang": {"Ga–C": [[1.96, 2.042], [1.96, 2.011], [1.96, 1.954]]}, "angles_free_and_adsorbed_deg": {"at its bonded Ga": [[119.9, 120.0, 120.1], [111.4, 115.4, 120.1]]}, "largest_move_in_the_slab_but_for_H_ang": {"O": 0.11}, "shortest_distance_to_its_periodic_images_ang": 9.15}, "parts_of_the_energy_eV": {"straining_the_slab": 0.13, "straining_the_adsorbate": 0.39, "joining_the_two_in_those_shapes": -2.15}, "rVV10's_term_within_the_whole_eV": -0.45, "bader_charges_e": {"net_on_the_adsorbate's_atoms": -0.02, "at_its_closest_bonds_before_and_after": {"adsorbate Ga (which had bonds to 3 C)": [1.31, 1.42], "surface O (which had bonds to 3 In)": [-1.23, -1.29]}}, "dipole_of_the_free_adsorbate_debye": 0.0, "shift_of_the_vacuum_level_on_adsorption_eV": -0.02, "structure": {"about": "In Å, from the slab's nearest atom, with z along the outward normal.", "cell_ang": [[14.324, 0.0, 0.0], [-7.162, 12.405, 0.0], [0.0, 0.0, 29.0]], "adsorbate": ["Ga 0.34 -0.44 1.94", "C 0.25 -2.48 1.88", "H 0.33 -2.67 2.96", "H 1.07 -3.06 1.44", "H -0.70 -2.95 1.60", "C -1.09 0.44 2.95", "H -2.07 0.10 2.60", "H -1.03 1.52 2.81", "H -1.01 0.22 4.02", "C 2.24 0.20 2.12", "H 2.55 -0.01 3.15", "H 2.99 -0.31 1.50", "H 2.36 1.29 2.02"], "nearest_atoms_of_the_slab": ["O 0.00 0.00 0.00", "O -3.59 -0.29 0.50", "In 0.12 -2.01 -0.79", "In 1.84 0.86 -0.59", "O 1.70 2.93 0.02", "O 2.22 -1.37 -0.90", "O -0.05 -4.09 -0.97", "O -1.62 2.59 0.13", "In -1.99 0.61 -0.62", "O 3.79 1.47 -1.11", "In 3.96 -2.54 -0.83", "In 1.54 -5.61 -0.84", "O -1.94 -1.54 -1.31", "In -1.73 -5.58 -0.61", "In 3.69 3.65 -0.36", "In 5.78 0.96 -0.44", "O 3.41 -4.68 -0.86", "O 5.36 -0.96 -1.34", "In -3.82 -2.16 -0.46", "O -3.24 -4.15 -1.09"]}}, "orbital_levels_from_the_vacuum_eV": {"about": "A thin slab's edges differ from a thick crystal's, and may be those of either face. An empty level within 1.2 eV of the vacuum is left out.", "r²SCAN+rVV10": {"clean_slab_over_the_whole_zone": {"highest_filled": -6.5, "lowest_empty": -5.09}, "free_adsorbate": {"highest_filled": -6.41}, "with_the_adsorbate_on_the_mesh": {"highest_filled": -6.49, "lowest_empty": -5.04, "shares_of_those_on_the_adsorbate": [0.01, 0.02]}}, "HSE06": {"clean_slab_over_the_whole_zone": {"highest_filled": -7.18, "lowest_empty": -4.79}, "free_adsorbate": {"highest_filled": -7.02}, "with_the_adsorbate_on_the_mesh": {"highest_filled": -7.09, "lowest_empty": -4.77, "shares_of_those_on_the_adsorbate": [0.86, 0.02]}}}, "notes_on_the_results": {"doubts": ["In the product from another start the highest filled level lies on the slab, and in HSE06 is 1.9 eV above that of the clean one, when both are counted from the vacuum on the slab's far side. That is close to the clean one's gap on the relaxations' mesh (2.4 eV), given that a transfer of charge also shifts the bands. So electrons have probably gone into the slab's conduction band. That energy may then depend more than usual on the coverage and the functional, and a self-trapped state, which could be lower, wasn't searched for."]}, "runs_below": "They are those on the slab with its adsorbate, and any that ran out of memory. The references' had like inputs, and are left out with their warnings. The first steps were stopped after six on purpose, which the DFT code can call a failure.", "run_times": ["relaxations with a learned potential, and not DFT (133 atoms): 18 s on one shared H100.", "search for poses with the learned potential PET-MAD-S 1.6.0 and D3 (133 atoms): 1,249 s on 16 vCPUs (AMD EPYC).", "r²SCAN+rVV10 first steps from several poses in the DFT code, 4 runs (133 atoms): 456 to 1,034 s each on 8 vCPUs (AMD EPYC).", "r²SCAN+rVV10 relaxation, 4 runs (133 atoms): 83 to 1,250 s each on 8 vCPUs (AMD EPYC).", "r²SCAN+rVV10 single point, 3 runs (133 atoms): 138 to 206 s each on 16 vCPUs (AMD EPYC).", "rev-vdW-DF2 and RPBE single points, 2 runs (133 atoms): 62 to 79 s each on 8 vCPUs (AMD EPYC).", "HSE06 single point, 2 runs (133 atoms): 19 to 22 s each on one H200.", "ωB97M-V single point, 2 runs (133 atoms): 28 to 29 s each on one H200.", "rev-vdW-DF2 single point (133 atoms): 97 s on 16 vCPUs (AMD EPYC).", "RPBE single point (133 atoms): 273 s on 16 vCPUs (Intel Xeon)."]}